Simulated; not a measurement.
{"formula": "KNaNdTaO5", "space_group": "P4/nmm", "property": "Bader charges", "method": {"name": "r²SCAN, with Bader's analysis of the density", "program": "our DFT code", "known_error": "In our tests on ten compounds of lanthanides with 4f in the core, our DFT code's charge on the lanthanide was 0.03 to 0.08 e higher than VASP's, and no other element's differed by more."}, "notes": ["Sites are numbered by element in the order of the structure's list, and are given only where an element's atoms differ by 0.05 e or more.", "A Bader charge is not an oxidation state: in a salt it's usually smaller, and in an alloy it also counts how the atoms share the space.", "Our own script averages the atoms' charges, and gives any maximum of the density on a bond between two like atoms of a non-metal or metalloid to those atoms.", "The values leave out spin–orbit coupling.", "The remaining notes are on the crystal's structure and ground state.", "Nd is calculated as trivalent, with its 4f electrons held in the core, so their moment and levels are left out. Its PAW file is pslibrary's, regenerated with an added f projector that was set by agreement with VASP.", "The gap in r²SCAN is usually too narrow, but the 4f levels that are left out, above all Pr's and Tb's, can really lie inside a wide gap, and make the real one narrower still.", "The ground state's values with spin–orbit coupling are our DFT code's without it, plus the changes that VASP finds in r²SCAN, since our DFT code can't add it with our PAW files that hold 4f electrons in the core."], "structure": {"origin_choice": 2, "cell": {"a": 5.742, "c": 8.246}, "sites": [["K", "2a", 0.75, 0.25, 0], ["Na", "2c", 0.25, 0.25, 0.2409], ["Nd", "2b", 0.75, 0.25, 0.5], ["Ta", "2c", 0.25, 0.25, 0.7431], ["O", "2c", 0.25, 0.25, 0.9664], ["O", "8j", 0.0201, 0.0201, 0.6726]], "relaxed_in": "r²SCAN", "starting_structure": "a calculated one from the Materials Project"}, "values": {"mean_charges_e": {"K": 0.85, "Na": 0.87, "Nd": 2.25, "Ta": 2.83, "O": -1.36}, "charges_of_unlike_sites_e": {"O1": -1.3, "O2": -1.38}, "mean_basin_volumes_Å3": {"K": 20.1, "Na": 8.1, "Nd": 16.1, "Ta": 10.5, "O": 16.2}}, "ground_state": {"method": "r²SCAN", "program": "our DFT code", "energy_above_hull_meV_per_atom": 0, "magnetic_order_without_4f_moments": "none"}, "run_times": {"this_property": ["Our DFT code, r²SCAN single point with Bader charges (18 atoms, 150 k-points): 26 s on 4 vCPUs (AMD EPYC)."]}}